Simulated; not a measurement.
{"formula": "UTeO5", "space_group": "Pbcm", "property": "electric field gradients and quadrupole couplings", "method": {"name": "r²SCAN+rVV10", "program": "dft", "known_error": "In our tests on 74 crystals, 83 quadrupole couplings of various elements lay typically 10% from the measured ones, and within 25% four times in five, though small ones can be far off."}, "notes": ["The gradients are for atoms at rest. Vzz is the tensor's principal value of largest size. A coupling is the size of eQVzz/h, for the isotope's tabulated quadrupole moment Q (Stone, IAEA, INDC(NDS)-0833, 2021). A site's number counts its element's sites in the structure's order. The gradients are calculated with harder PAW data than usual, which can change the gradients at elements other than U by about a tenth.", "Spin–orbit coupling is left out, which can move the gradients at and beside U and Te. In our tests it moved some heavy elements' by next to nothing, and Bi's in Bi₂Se₃ by over half.", "The remaining notes are on the crystal's structure and ground state.", "The crystal's relaxation began in space group Pca2_1 with 28 atoms in the primitive cell, and ended within 0.03 Å of the higher symmetry of space group Pbcm.", "Where empty 5f levels set the gap, that in r²SCAN+rVV10 can be far narrower than a hybrid functional's, and we haven't tested it against measurement.", "With spin–orbit coupling a gap in r²SCAN+rVV10 is usually too narrow, so it needn't be nearer the real one than the gap without."], "caution": "The crystal's structure or ground state is in some doubt; see the notes after the results.", "values": {"sites": {"U": {"Vzz_1e21_V_per_m2": 86.1, "asymmetry": 0.72, "Vzz_axis": "towards a neighbouring O"}, "Te": {"Vzz_1e21_V_per_m2": -52.3, "asymmetry": 0.27}, "O1": {"Vzz_1e21_V_per_m2": 7.57, "asymmetry": 0.12, "isotope": "17O", "quadrupole_coupling_size_MHz": 4.69, "highest_NQR_line_MHz": 1.4}, "O2": {"Vzz_1e21_V_per_m2": 8.64, "asymmetry": 0.31, "isotope": "17O", "quadrupole_coupling_size_MHz": 5.35, "highest_NQR_line_MHz": 1.58}, "O3": {"Vzz_1e21_V_per_m2": 10.0, "asymmetry": 0.25, "isotope": "17O", "quadrupole_coupling_size_MHz": 6.21, "highest_NQR_line_MHz": 1.84}, "O4": {"Vzz_1e21_V_per_m2": 1.56, "asymmetry": 0.32, "isotope": "17O", "quadrupole_coupling_size_MHz": 0.969, "highest_NQR_line_MHz": 0.285}}}, "structure": {"cell": {"a": 5.278, "b": 9.28, "c": 7.945}, "sites": [["U", "4a", 0, 0, 0], ["Te", "4d", 0.376, 0.2444, 0.25], ["O", "4c", 0.2453, 0.25, 0], ["O", "4d", 0.0783, 0.1262, 0.25], ["O", "4d", 0.2203, 0.4265, 0.25], ["O", "8e", 0.2823, 0.5983, 0.5533]], "relaxed_in": "r²SCAN+rVV10", "starting_structure": "a calculated one from the Materials Project"}, "ground_state": {"method": "r²SCAN+rVV10", "program": "dft", "energy_above_hull_meV_per_atom": 0, "magnetic_order": "none"}, "notes_on_the_results": {"notes": ["The remaining notes are on the crystal's structure and ground state.", "The crystal's relaxation moved far from the starting structure."]}, "run_times": {"this_property": ["r²SCAN+rVV10 single point with electric field gradients (28 atoms, 108 k-points, 800 eV cutoff): 2.2 min on 16 vCPUs (AMD EPYC)."]}}